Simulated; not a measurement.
{"formula": "GaPoCl", "space_group": "Pnnm", "property": "spin–orbit splittings at the band edges", "method": {"name": "r²SCAN with spin–orbit coupling", "program": "dft", "known_error": "In our tests on 11 semiconductors with no atom heavier than tellurium, r²SCAN's split-off energies were typically 5% under the measured ones (in Carrier and Wei, arXiv:cond-mat/0403409), while its gaps are usually too narrow, and its spin splittings have had only one test against measurement (Sakano et al., arXiv:1205.3005)."}, "notes": ["The bands, and so the gap, were made self-consistent with spin–orbit coupling, with no atom moved.", "The crystal has an inversion, which with time reversal keeps every level twofold, so no band's spins are split.", "The remaining notes are on the crystal's structure and ground state.", "Nearly all the compounds of Po from which the hull is built are copies of like elements' compounds, so a missing competing phase is likelier than usual.", "Without spin–orbit coupling, the gap in r²SCAN+rVV10 of a compound of Pb, Bi or Po can be far wider than the real one, as it is in PbTe and Bi₂Te₃.", "With spin–orbit coupling a gap in r²SCAN+rVV10 is usually too narrow, so it needn't be nearer the real one than the gap without."], "values": {"r²SCAN_gap_without_the_coupling_eV": 1.87, "r²SCAN_gap_with_the_coupling_eV": 1.26, "valence_top_at": "Γ", "conduction_bottom_at": "Γ", "valence_spin_splitting_meV": 0, "valence_spin_splitting_coefficient_α_eV_Å": 0, "conduction_spin_splitting_meV": 0, "conduction_spin_splitting_coefficient_α_eV_Å": 0}, "structure": {"cell": {"a": 5.916, "b": 14.329, "c": 4.215}, "sites": [["Ga", "4g", 0.0072, 0.1879, 0], ["Po", "4g", 0.2298, 0.3536, 0], ["Cl", "4g", 0.2603, 0.0736, 0]], "relaxed_in": "r²SCAN+rVV10", "starting_structure": "a guess, made by putting other elements into another crystal's structure, with its cell estimated from like compounds, by learned potentials and a fit to DFT's volumes"}, "ground_state": {"method": "r²SCAN+rVV10", "program": "dft", "energy_above_hull_meV_per_atom": 0, "magnetic_order": "none"}, "notes_on_the_results": {"notes": ["Without the coupling, neither edge is a threefold level that lies clear of the other bands, so no split-off energy is given."]}, "run_times": {"this_property": ["r²SCAN single point, 2 runs (12 atoms): 8 s (24 k-points) and 21 s (112 k-points) on 4 vCPUs (AMD EPYC).", "r²SCAN single point with band energies (12 atoms, 24 k-points, bands at 57 k-points): 6 s on 16 vCPUs (AMD EPYC).", "r²SCAN single point with band energies (12 atoms, 24 k-points, bands at 4 k-points): 8 s on 4 vCPUs (AMD EPYC).", "r²SCAN+SOC single point with band energies (12 atoms, 24 k-points, with a search for the band edges over many further k-points): 4.8 min on 16 vCPUs (AMD EPYC).", "Together these used 81 vCPU-minutes."]}}